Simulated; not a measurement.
{"formula": "WMo3", "space_group": "Fm-3m", "property": "phonon-limited electrical resistivity", "method": {"name": "Harmonic phonons and their coupling to the electrons by linear response in r²SCAN, without spin–orbit coupling, and then the Boltzmann equation, whose result our own script scales to the converged plasma energy", "program": "dft", "known_error": "In our tests it gave 0.35 to 1.6 times the measured resistivities of 37 compounds, and typically 0.85 times."}, "notes": ["W and Mo are ordered here on sites with like surroundings, over which a real sample may mix them at random. The resistivity is the ordered model's. Scattering by disorder is left out, and can far outweigh the phonons', so the disordered alloy's may be many times higher.", "The mesh of phonons stands for a supercell 13 Å wide. The electrons' smearing of 0.4 eV, with which the phonons were calculated, can hide a weak charge-density wave. For the sums over the Fermi surface, the phonons and their coupling were interpolated onto a much denser mesh.", "The wire is a square one along an edge of the cubic cell, whose walls scatter every electron diffusely. Wires in other directions may differ: in our two tests on cubic metals, they gave up to 7% more in NiAl, and about twice as much in ReO₃.", "Spin–orbit coupling is left out, which may matter with W.", "In our tests on 20 superconductors, λ in r²SCAN was typically 1.5 times the value inferred from experiment."], "caution": "Some of these results are doubtful; see the notes after them.", "structure": {"cell": {"a": 6.311}, "sites": [["W", "4a", 0, 0, 0], ["Mo", "4b", 0.5, 0.5, 0.5], ["Mo", "8c", 0.25, 0.25, 0.25]], "relaxed_in": "r²SCAN", "starting_structure": "a calculated one from the Open Quantum Materials Database"}, "values": {"resistivity_300K_microohm_cm": 6.5, "resistivity_rise_300K_percent_per_K": 0.38, "resistivity_77K_microohm_cm": 0.72, "resistivity_of_8nm_wire_along_best_of_three_axes_300K_microohm_cm": 16, "current_weighted_mean_free_path_300K_nm": 13, "drude_lifetime_300K_fs": 13, "electronic_thermal_conductivity_by_wiedemann_franz_300K_W_per_m_K": 110, "plasma_energy_eV": 7.5, "root_mean_square_fermi_speed_1e6_m_per_s": 0.83, "states_of_both_spins_at_fermi_level_per_eV_per_atom": 0.5, "electron_phonon_coupling_lambda": 0.36, "transport_electron_phonon_coupling": 0.34, "phonon_energy_below_which_half_of_the_transport_coupling_lies_meV": 23, "phonon_energy_below_which_half_of_the_resistivity_at_77K_lies_meV": 22}, "ground_state": {"method": "r²SCAN", "program": "dft", "energy_above_hull_meV_per_atom": 1, "magnetic_order": "none"}, "notes_on_the_results": {"notes": ["The density of states is averaged over much less than 0.1 eV, and a mean over that range differs from it.", "In μΩ cm, the resistivity is 1207 times the transport coupling, λ_tr, over the square of the plasma energy in eV, times 0.93 for how fully 300 K excites the phonons, and times 0.96 for the rest: the current favours the states that scatter least, and the bands change within kT of the Fermi level. The rise with temperature and the value at 77 K are by Ziman's formula, which at 77 K lay 10 to 80% above the full Boltzmann equation in our tests.", "The mean free path isn't scaled to the converged plasma energy, and its convergence with the mesh for the Fermi surface wasn't checked. With an eighth of the points on the mesh for the Fermi surface, the resistivity comes out 12% lower, and the wire's differs by 2%. That is usually mostly the coarser mesh's own error, and no error bar. The full mesh's density of states is within 3% of the converged one. The phonons' own mesh wasn't refined. The phonons were calculated directly at none of the wavevectors that would double the primitive cell, so an instability there could be missed."]}, "run_times": {"this_property": ["r²SCAN single point (4 atoms, 5×5×5 k-mesh): 4 s on 4 vCPUs (AMD EPYC).", "r²SCAN relaxation, 2 runs (4 atoms, 4 steps): 6 s (9×9×9 k-mesh) and 11 s (15×15×15 k-mesh) on 4 vCPUs (AMD EPYC).", "r²SCAN DFPT electron–phonon coupling with its ground state, Boltzmann resistivity and Eliashberg equations (4 atoms, 9×9×9 k-mesh, 3×3×3 q-mesh, 22×22×22 fine k- and q-mesh): 12 min on 16 vCPUs (AMD EPYC).", "Together these used 3.2 vCPU-hours."]}}